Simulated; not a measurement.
{"formula": "RbNdSe4", "space_group": "P4/nbm", "property": "relaxed structure and formation energy", "method": {"name": "r²SCAN+rVV10", "program": "our DFT code"}, "notes": ["A learned potential took the relaxation's first steps, and DFT finished it. No distortion of lower symmetry was looked for, except any that an order of spins or orbitals brings, so the crystal may be unstable against one.", "The hull is built from a list of measured and predicted phases of these elements, in the same method. Most of those were relaxed by a learned potential and then loosely by DFT, which in a few left the potential's cell as it was.", "The formation energy is relative to bcc Rb, double hcp Nd and trigonal Se.", "Our list of phases has no other structure of this formula, so none was compared.", "Nd is calculated as trivalent, with its 4f electrons held in the core, so their moment and levels are left out. Its PAW file is pslibrary's, regenerated with an added f projector that was set by agreement with VASP.", "Holding 4f in the core leaves false steps in formation energy from one lanthanide to the next. The energy above the hull mostly cancels these steps. A frozen 4f shell overstates the lanthanides' contraction. In our r²SCAN tests against measured cells, insulators' volumes were typically 2% too large with Pr or Nd and 1 to 2% too small with Dy to Tm, against 0.5% too large with Y, La or Lu."], "caution": "Some of these results are doubtful; see the notes after them.", "structure": {"origin_choice": 2, "cell": {"a": 6.367, "c": 8.573}, "sites": [["Rb", "2a", 0.25, 0.25, 0], ["Nd", "2b", 0.25, 0.25, 0.5], ["Se", "8m", 0.1169, 0.8831, 0.2926]], "relaxed_in": "r²SCAN+rVV10", "before_relaxation": {"source": "a calculated one, made by putting other elements into a structure from the Materials Project or the Crystallography Open Database and relaxing it with the learned potential PET-OMat", "space_group": "P4/nbm", "origin_choice": 2, "cell": {"a": 6.41, "c": 8.813}, "sites": [["Rb", "2a", 0.25, 0.25, 0], ["Nd", "2b", 0.25, 0.25, 0.5], ["Se", "8m", 0.1157, 0.8843, 0.2961]]}}, "values": {"formation_energy_eV_per_atom": -1.382, "energy_above_hull_meV_per_atom": 0, "band_gap_eV": 0.84, "gap_is_direct": false, "least_direct_gap_eV": 1.62, "density_g_per_cm3": 5.21, "volume_Å3_per_atom": 28.96, "magnetic_order_without_4f_moments": "none", "dimensions_of_bonding": 3, "is_polar": false, "nearest_neighbours_Å": {"Se–Se": 2.4, "Nd–Se": 3.06, "Rb–Se": 3.53}, "neighbours": {"Rb": "8 Se at 3.53 Å", "Nd": "8 Se at 3.06 Å [NdSe₈ square antiprism]", "Se": "1 Se at 2.40 Å, 2 Nd at 3.06 Å and 2 Rb at 3.53 Å"}, "lowest_mixture_of_other_formulas": [{"formula": "Rb2Se5", "space_group": "P2_12_12_1", "share_of_atoms": 0.467, "formation_energy_eV_per_atom": -0.71, "structure_is_from": "the Materials Project"}, {"formula": "NdSe2", "space_group": "P2_1/c", "share_of_atoms": 0.4, "formation_energy_eV_per_atom": -1.918, "structure_is_from": "the Materials Project"}, {"formula": "RbNdSe2", "space_group": "R-3m", "share_of_atoms": 0.133, "formation_energy_eV_per_atom": -2.024, "structure_is_from": "the Materials Project"}], "energy_above_that_mixture_meV_per_atom": -13}, "notes_on_the_results": {"notes": ["Through its 8 Se, Nd shares edges with 4 Nd. That count leaves out Rb.", "The relaxed crystal is itself among the listed phases, one built by analogy.", "No moments survive from a start with parallel spins.", "The band gap is indirect, from Γ to a point near k = (0.28, 0.28, 0.01). The least direct gap lies at Γ. Here k is in the reciprocal axes of the conventional cell.", "At its size, the gap in r²SCAN+rVV10 is typically 20 to 40% too narrow, by our tests, and can be under half the real one."], "on_the_method": {"known_error": "On compounds with a large volume per atom in our tests, it missed measured formation enthalpies by 0.06 eV per atom and volumes by 1.7% on average. Its competing phases and elements may have used any of our builds. Put on one zero, their energies agreed within 0.13 meV per atom in nine of ten, but about one magnetic run in fifty ended in another state."}}, "run_times": {"relaxation_and_ground_state": ["The learned potential PET-OMat, first guess at the structure, which DFT may not use (12 atoms): 11 s on 4 vCPUs (AMD EPYC).", "Our DFT code, r²SCAN+rVV10 single point, 3 runs (12 atoms): from 21 s (36 k-points, spin-polarised) to 28 s (128 k-points) on 4 vCPUs (Intel Xeon), summing to 70 s.", "Our DFT code, r²SCAN+rVV10 relaxation (12 atoms, 64 k-points, 6 steps): 17 s on 16 vCPUs (Intel Xeon).", "Our DFT code, r²SCAN+rVV10 single point with band energies (12 atoms, 64 k-points, bands at 62 k-points): 14 s on 16 vCPUs (Intel Xeon).", "Our DFT code, r²SCAN+rVV10 single point with band energies, 2 runs (12 atoms, 64 k-points): 15 s (bands at 11 k-points) and 20 s (bands at 20 k-points) on 4 vCPUs (Intel Xeon).", "Together these used 16 vCPU-minutes."]}}